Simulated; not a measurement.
{"formula": "LaCu5Au7", "space_group": "Imm2", "property": "orbital make-up of the electronic states", "method": {"name": "r²SCAN, with Löwdin's projections of the states", "program": "our DFT code", "known_error": "In our tests on 61 crystals, our DFT code and VASP agreed within 0.05 eV on a centre and 1 point on a share nine times in ten, but another choice of orbitals often changes a share by 10 to 60% of itself, and typically moves a centre by 0.1 eV, or by 0.3 for an early metal's d and 0.7 for a metal's p."}, "notes": ["Our DFT code projects the states on free atoms' orbitals, made orthogonal by Löwdin's method, and our own script averages over energy, so counts and shares are approximate.", "A shell's centre is the mean energy of the middle 80% of its filled states, over all its element's atoms, and its marks are the means around their 10% and 90% points. Its count includes its share of the bonds, so a formally empty shell has one too.", "Energies are from the Fermi level, and states are counted down to −12 eV, or −17 for La 5d. A shell may have gaps between its marks, so its centre is a mean and needn't be a level. Weight in a distant band can pull a mark far out, and the centre too.", "Densities of states are of both spins, and are converged to about 5%, except beside narrow peaks and in dips. Those at the Fermi level are averaged over about 0.1 eV, so beside a steep edge they take in its tail.", "The d shell of La is wide enough to take in part of the neighbours' states, so its weight in the filled states and at the Fermi level can be too high.", "The f shell of La is empty in the free atom, so its count is mixed in from other states, and its weight in the filled states and at the Fermi level depends much on the projection.", "These states are calculated without spin–orbit coupling, which would split Au 5d."], "caution": "Some of these results are doubtful; see the notes after them.", "values": {"filled_shells": {"La 5d": {"electrons_per_atom": 2.2, "centre_eV": -3.58, "lower_mark_eV": -6.6, "upper_mark_eV": -0.5}, "La 4f": {"electrons_per_atom": 0.2, "centre_eV": -2.83, "lower_mark_eV": -5.7, "upper_mark_eV": -0.3}, "Cu 3d": {"electrons_per_atom": 9.8, "centre_eV": -2.67, "lower_mark_eV": -4.5, "upper_mark_eV": -1.8}, "Au 5d": {"electrons_per_atom": 9.7, "centre_eV": -4.69, "lower_mark_eV": -6.3, "upper_mark_eV": -2.5}}, "states_at_the_fermi_level_per_eV_per_atom": 0.3, "mean_states_per_eV_per_atom_in_ranges_from_the_fermi_level": {"−1.5 to 0 eV": 0.33, "−0.3 to 0 eV": 0.28, "0 to 0.3 eV": 0.29, "0 to 1.5 eV": 0.36}, "shares_at_the_fermi_level_percent": {"La 5d": 14, "Cu 3d": 14, "Au 5d": 13, "La 4f": 2, "the rest": 57}, "states_at_the_fermi_level_per_eV_per_atom_of_its_element": {"La 5d": 0.55, "La 4f": 0.075, "Cu 3d": 0.11, "Au 5d": 0.069}}, "structure": {"cell": {"a": 5.226, "b": 9.065, "c": 9.083}, "sites": [["La", "2a", 0, 0, 0], ["Cu", "2b", 0, 0.5, 0.2625], ["Cu", "8e", 0.249, 0.2551, 0.2456], ["Au", "2a", 0, 0, 0.3432], ["Au", "2a", 0, 0, 0.6632], ["Au", "2b", 0, 0.5, 0.7222], ["Au", "4d", 0, 0.2915, 0.4908], ["Au", "4d", 0, 0.3434, 0.0009]], "relaxed_in": "r²SCAN", "starting_structure": "a calculated one from the Alexandria database"}, "ground_state": {"method": "r²SCAN", "program": "our DFT code", "energy_above_hull_meV_per_atom": 14, "magnetic_order": "none"}, "notes_on_the_results": {"notes": ["Within 1.5 eV of the Fermi level the density of states, per eV and atom and averaged over about 0.1 eV, is highest (0.46) at +1.30 eV. Within 1.5 eV of the Fermi level it is lowest (0.26) at −0.30 eV.", "The rest of the states lies in shells that aren't named, such as most elements' outer s, or in no orbital, as between the atoms. At the Fermi level it is so large that the named shells are a poor description. Most metals' empty p shells aren't projected on, so their neighbours' counts and shares take in part of that weight."]}, "run_times": {"this_property": ["Our DFT code, r²SCAN single point with density of states (13 atoms, 8×8×8 k-mesh, 15×15×15 k-mesh for the density of states): 5.8 min on 16 vCPUs (Intel Xeon)."]}}